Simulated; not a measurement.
{"series": "Ions by the loss of Me from MMe(iBu), in the gas", "what_changes": "the central atom, M", "about": "These values are gathered from the members' own records, and the series may have further members that aren't given here. A pair of members is compared in the methods that have both. The methods disagree on it if two put it in opposite orders, each by more than any stated margin, and it's otherwise too close to tell if one is within that margin. Signs are counted likewise. A percentage is null where the mean size is within the margin. Agreement between methods doesn't show that they're right.", "quantities": [{"quantity": "the threshold at 0 K of dissociative attachment, with the electron on what is lost, in eV", "methods_and_checks": ["A threshold is the least energy that an electron has to bring for the parts at rest, with no barrier or resonance calculated, and a negative one means that the step gives out energy. Single points in PySCF, in a triple-zeta basis with diffuse functions (quadruple zeta for CCSD(T)), on ωB97X-D3(BJ) structures, with a shared spin–orbit shift and, unless the value is vertical, zero-point energy. A member may never have been made. Each ion has the lowest form that any start reached. Other isomers weren't searched for, and may lie lower. Thresholds of attachment aren't checked against measurements."], "members": [{"member": "e⁻ + ZnMe(iBu) → Zn(iBu) + CH3⁻", "ωB97M-V": 3.08, "PBE0-D3(BJ)": 3.06, "r²SCAN-D4": 3.01, "B2GP-PLYP-D3(BJ)": 3.07, "CCSD(T)": 3.11}, {"member": "e⁻ + AlMe(iBu) → Al(iBu) + CH3⁻", "ωB97M-V": 1.79, "PBE0-D3(BJ)": 2.12, "r²SCAN-D4": 2.21, "B2GP-PLYP-D3(BJ)": 1.96, "CCSD(T)": 1.84}, {"member": "e⁻ + GaMe(iBu) → Ga(iBu) + CH3⁻", "ωB97M-V": 1.4, "PBE0-D3(BJ)": 1.61, "r²SCAN-D4": 1.64, "B2GP-PLYP-D3(BJ)": 1.49, "CCSD(T)": 1.39}, {"member": "e⁻ + InMe(iBu) → In(iBu) + CH3⁻", "ωB97M-V": 1.13, "PBE0-D3(BJ)": 1.24, "r²SCAN-D4": 1.25, "B2GP-PLYP-D3(BJ)": 1.09, "CCSD(T)": 1.04}], "agreement": {"margin": 0.05, "all methods": {"on_each_member's_sign": {"agree": 4, "disagree": 0}, "on_each_pair's_order": {"agree": 6, "disagree": 0}}, "PBE0-D3(BJ) against ωB97M-V": {"on_each_member's_sign": {"agree": 4, "disagree": 0}, "on_each_pair's_order": {"agree": 6, "disagree": 0}, "mean_difference": 0.158, "mean_absolute_difference_as_percent_of_the_mean_size": 9.1, "mean_absolute_difference_in_changes_between_members_as_percent_of_their_mean_size": 18.4}, "r²SCAN-D4 against ωB97M-V": {"on_each_member's_sign": {"agree": 4, "disagree": 0}, "on_each_pair's_order": {"agree": 6, "disagree": 0}, "mean_difference": 0.177, "mean_absolute_difference_as_percent_of_the_mean_size": 11.5, "mean_absolute_difference_in_changes_between_members_as_percent_of_their_mean_size": 25.5}, "B2GP-PLYP-D3(BJ) against ωB97M-V": {"on_each_member's_sign": {"agree": 4, "disagree": 0}, "on_each_pair's_order": {"agree": 6, "disagree": 0}, "mean_difference": 0.0525, "mean_absolute_difference_as_percent_of_the_mean_size": 4.2, "mean_absolute_difference_in_changes_between_members_as_percent_of_their_mean_size": 11.7}, "CCSD(T) against ωB97M-V": {"on_each_member's_sign": {"agree": 4, "disagree": 0}, "on_each_pair's_order": {"agree": 6, "disagree": 0}, "mean_difference": -0.005, "mean_absolute_difference_as_percent_of_the_mean_size": 2.4, "mean_absolute_difference_in_changes_between_members_as_percent_of_their_mean_size": 7.4}}}, {"quantity": "the threshold at 0 K of dissociative ionisation, in eV", "methods_and_checks": ["A threshold is the least energy that an electron has to bring for the parts at rest, with no barrier or resonance calculated, and a negative one means that the step gives out energy. Single points in PySCF, in a triple-zeta basis with diffuse functions (quadruple zeta for CCSD(T)), on ωB97X-D3(BJ) structures, with a shared spin–orbit shift and, unless the value is vertical, zero-point energy. A member may never have been made. Each ion has the lowest form that any start reached. Other isomers weren't searched for, and may lie lower. The check that follows covers only the members that are marked as within it. On 16 measured thresholds of dissociative ionisation (of halomethanes, three hydrides and three carbonyls), ωB97M-V is off by a mean of 0.25 eV (2.1%), which passes the limit of 3% that was set beforehand, as do its trends."], "members": [{"member": "e⁻ + ZnMe(iBu) → Zn(iBu)⁺ + CH3 + 2 e⁻", "ωB97M-V": 9.88, "PBE0-D3(BJ)": 9.72, "r²SCAN-D4": 9.7, "B2GP-PLYP-D3(BJ)": 9.71, "CCSD(T)": 9.89}, {"member": "e⁻ + AlMe(iBu) → Al(iBu)⁺ + CH3 + 2 e⁻", "ωB97M-V": 8.99, "PBE0-D3(BJ)": 9.07, "r²SCAN-D4": 9.03, "B2GP-PLYP-D3(BJ)": 9.04, "CCSD(T)": 9.2}, {"member": "e⁻ + GaMe(iBu) → Ga(iBu)⁺ + CH3 + 2 e⁻", "ωB97M-V": 8.63, "PBE0-D3(BJ)": 8.58, "r²SCAN-D4": 8.54, "B2GP-PLYP-D3(BJ)": 8.59, "CCSD(T)": 8.73}, {"member": "e⁻ + InMe(iBu) → In(iBu)⁺ + CH3 + 2 e⁻", "ωB97M-V": 8.01, "PBE0-D3(BJ)": 7.85, "r²SCAN-D4": 7.77, "B2GP-PLYP-D3(BJ)": 7.79, "CCSD(T)": 7.98}], "agreement": {"margin": 0.05, "all methods": {"on_each_member's_sign": {"agree": 4, "disagree": 0}, "on_each_pair's_order": {"agree": 6, "disagree": 0}}, "PBE0-D3(BJ) against ωB97M-V": {"on_each_member's_sign": {"agree": 4, "disagree": 0}, "on_each_pair's_order": {"agree": 6, "disagree": 0}, "mean_difference": -0.0725, "mean_absolute_difference_as_percent_of_the_mean_size": 1.3, "mean_absolute_difference_in_changes_between_members_as_percent_of_their_mean_size": 13.9}, "r²SCAN-D4 against ωB97M-V": {"on_each_member's_sign": {"agree": 4, "disagree": 0}, "on_each_pair's_order": {"agree": 6, "disagree": 0}, "mean_difference": -0.118, "mean_absolute_difference_as_percent_of_the_mean_size": 1.5, "mean_absolute_difference_in_changes_between_members_as_percent_of_their_mean_size": 15.6}, "B2GP-PLYP-D3(BJ) against ωB97M-V": {"on_each_member's_sign": {"agree": 4, "disagree": 0}, "on_each_pair's_order": {"agree": 6, "disagree": 0}, "mean_difference": -0.095, "mean_absolute_difference_as_percent_of_the_mean_size": 1.4, "mean_absolute_difference_in_changes_between_members_as_percent_of_their_mean_size": 15.7}, "CCSD(T) against ωB97M-V": {"on_each_member's_sign": {"agree": 4, "disagree": 0}, "on_each_pair's_order": {"agree": 6, "disagree": 0}, "mean_difference": 0.0725, "mean_absolute_difference_as_percent_of_the_mean_size": 1.0, "mean_absolute_difference_in_changes_between_members_as_percent_of_their_mean_size": 13.6}}}, {"quantity": "the threshold at 0 K of dissociative attachment, with the electron on what remains, in eV", "methods_and_checks": ["A threshold is the least energy that an electron has to bring for the parts at rest, with no barrier or resonance calculated, and a negative one means that the step gives out energy. Single points in PySCF, in a triple-zeta basis with diffuse functions (quadruple zeta for CCSD(T)), on ωB97X-D3(BJ) structures, with a shared spin–orbit shift and, unless the value is vertical, zero-point energy. A member may never have been made. Each ion has the lowest form that any start reached. Other isomers weren't searched for, and may lie lower. Thresholds of attachment aren't checked against measurements."], "members": [{"member": "e⁻ + ZnMe(iBu) → Zn(iBu)⁻ + CH3", "ωB97M-V": 2.35, "PBE0-D3(BJ)": 2.29, "r²SCAN-D4": 2.19, "B2GP-PLYP-D3(BJ)": 2.3, "CCSD(T)": 2.34}, {"member": "e⁻ + InMe(iBu) → In(iBu)⁻ + CH3", "ωB97M-V": 0.99, "PBE0-D3(BJ)": 0.86, "r²SCAN-D4": 0.72, "B2GP-PLYP-D3(BJ)": 0.85, "CCSD(T)": 0.85}], "agreement": {"margin": 0.05, "all methods": {"on_each_member's_sign": {"agree": 2, "disagree": 0}, "on_each_pair's_order": {"agree": 1, "disagree": 0}}, "PBE0-D3(BJ) against ωB97M-V": {"on_each_member's_sign": {"agree": 2, "disagree": 0}, "on_each_pair's_order": {"agree": 1, "disagree": 0}, "mean_difference": -0.095, "mean_absolute_difference_as_percent_of_the_mean_size": 5.7, "mean_absolute_difference_in_changes_between_members_as_percent_of_their_mean_size": 5.1}, "r²SCAN-D4 against ωB97M-V": {"on_each_member's_sign": {"agree": 2, "disagree": 0}, "on_each_pair's_order": {"agree": 1, "disagree": 0}, "mean_difference": -0.215, "mean_absolute_difference_as_percent_of_the_mean_size": 12.9, "mean_absolute_difference_in_changes_between_members_as_percent_of_their_mean_size": 8.1}, "B2GP-PLYP-D3(BJ) against ωB97M-V": {"on_each_member's_sign": {"agree": 2, "disagree": 0}, "on_each_pair's_order": {"agree": 1, "disagree": 0}, "mean_difference": -0.095, "mean_absolute_difference_as_percent_of_the_mean_size": 5.7, "mean_absolute_difference_in_changes_between_members_as_percent_of_their_mean_size": 6.6}, "CCSD(T) against ωB97M-V": {"on_each_member's_sign": {"agree": 2, "disagree": 0}, "on_each_pair's_order": {"agree": 1, "disagree": 0}, "mean_difference": -0.075, "mean_absolute_difference_as_percent_of_the_mean_size": 4.5, "mean_absolute_difference_in_changes_between_members_as_percent_of_their_mean_size": 9.6}}}]}